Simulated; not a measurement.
{"formula": "K3YPu2Se6", "space_group": "C2/m", "property": "magnetic ground state among collinear orders", "method": {"name": "r²SCAN+rVV10", "program": "dft", "known_error": "On compounds of Ce, Yb and the actinides in our tests, it told rightly whether a magnet has a net moment or is an antiferromagnet in 29 of 41, and gave moments to 30 of 43 that have no magnetic order."}, "notes": ["The moments are spins alone, and a site's is that within a sphere whose radius is about 0.4 of its atom's shortest bond.", "A label such as Se1 counts that element's sites, in the structure's order.", "The values with spin–orbit coupling rest on a further run, with no atom moved and the spins started along c. All the others leave it out. A small change in an actinide's spin doesn't show that the coupling matters little.", "A partly filled 5f shell has several states in r²SCAN, and a calculation can end in one that is up to 0.1 eV per atom above the lowest, with another gap and another ranking of the magnetic orders.", "The moments on plutonium are the spins alone, without the orbital moment, which opposes the spin and is usually as large or larger. The real moments on plutonium, and their order, may be quite different, or they may vanish. With five 5f electrons plutonium's real moment is about 1 μB at most, and with six it is zero, so a larger spin here doesn't mean a larger real moment.", "r²SCAN puts the filled 5f levels of plutonium too high and the empty ones too low, so the real gap may be much wider than r²SCAN's.", "With spin–orbit coupling a gap in r²SCAN+rVV10 is usually too narrow, so it needn't be nearer the real one than the gap without."], "caution": "Some of these results are doubtful; see the notes after them.", "values": {"magnetic_order": "antiferromagnetic", "kind_of_order_is_decided_in_this_method": true, "net_moment_μB_per_formula_unit": 0.0, "site_moments_μB": {"Pu": [4.83, -4.83], "Se1": [0.04, -0.04], "Se2": [0.04, -0.04, 0.0]}, "with_spin_orbit": {"sizes_of_spin_moments_μB": {"Pu": 4.64}}, "without_it_on_the_same_k_points": {"sizes_of_spin_moments_μB": {"Pu": 4.83}}, "list_of_orders": [{"order": "the ground state's order (spins opposed in half of the Pu–Pu pairs at 4.25 Å, none at 4.28 Å and all at 7.91 Å)", "energy_meV_per_magnetic_atom": -1.2}, {"order": "spins opposed in none of the Pu–Pu pairs at 4.25 Å, all at 4.28 Å and all at 7.91 Å", "energy_meV_per_magnetic_atom": -0.4}, {"order": "spins opposed in none of the Pu–Pu pairs at 4.25 Å, all at 4.28 Å and none at 7.91 Å", "energy_meV_per_magnetic_atom": -0.3}, {"order": "spins opposed in none of the Pu–Pu pairs at 4.25 Å, none at 4.28 Å and all at 7.91 Å", "energy_meV_per_magnetic_atom": -0.2}, {"order": "parallel spins", "energy_meV_per_magnetic_atom": 0}, {"order": "spins opposed in all of the Pu–Pu pairs at 4.25 Å, all at 4.28 Å and none at 7.91 Å", "energy_meV_per_magnetic_atom": 6.1}]}, "structure": {"cell": {"a": 7.375, "b": 12.78, "c": 7.912, "beta": 108.07}, "sites": [["K", "2a", 0, 0, 0], ["K", "4g", 0, 0.3323, 0], ["Y", "2d", 0, 0.5, 0.5], ["Pu", "4h", 0, 0.1666, 0.5], ["Se", "4i", 0.2417, 0, 0.7095], ["Se", "8j", 0.2339, 0.336, 0.7094]], "relaxed_in": "r²SCAN+rVV10", "starting_structure": "a calculated one from the Alexandria database"}, "ground_state": {"method": "r²SCAN+rVV10", "program": "dft", "energy_above_hull_meV_per_atom": 1}, "notes_on_the_results": {"notes": ["By their coarse meshes of k-points, the list's energies can be several meV off.", "Spins are opposed in 1/3 of the Pu–Pu pairs at 4.26 Å.", "This is the lowest state found from 11 collinear starts. The list's distances and energies, per Pu, are from rougher runs with fewer k-points, on the structure relaxed from parallel spins. With the two compared states relaxed and with the full k-points, this state lies 2.2 meV per Pu below parallel spins. The list leaves out further states, from +4.1 up.", "In its magnetic order, a distortion shifts atoms by up to 0.01 Å, which is averaged out in the structure that is given.", "The ground state's band edges weren't searched for again with spin–orbit coupling, so its gap with that may be too wide."]}}